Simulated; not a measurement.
{"formula": "KLiRu2O8", "space_group": "C2/m", "property": "band gap", "method": {"name": "HSE06, without phonons or spin–orbit coupling", "program": "dft", "known_error": "In our one test on a magnet of a 4d or 5d metal HSE06's gap was about 2 eV wider than the measured one, and in 44 magnetic insulators of 3d metals it missed by 0.7 eV on average."}, "notes": ["The least direct gap is taken within one spin.", "HSE06's band edges were sought on its k-mesh, at points where the ground state's bands lie at or near their edges, and where its own levels pointed to a narrower gap. So a place that symmetry doesn't fix is usually taken from those bands, and is only rough.", "An atomic sphere holds only a third to three quarters of a 4d or 5d ion's spin.", "Coordinates of k are in the reciprocal axes of the conventional cell.", "The remaining notes are on the crystal's structure and ground state.", "Without a U, r²SCAN can turn an insulating oxide or halide with moments into a metal.", "r²SCAN can give a metal moments that are too large, or that the real one lacks, and can choose the wrong order."], "caution": "Some of these results are doubtful; see the notes after them.", "values": {"band_gap_eV": 1.05, "gap_type": "indirect", "valence_top_at": "near k = (0, 0.67, 0.33)", "conduction_bottom_at": "zone-boundary point k = (1, 0, 0)", "least_direct_gap_eV": 1.19, "least_direct_gap_at": "near k = (0.98, 0, 0.14)", "sizes_of_the_largest_moments_within_atomic_spheres_μB": {"Ru": 0.38, "O": 0.11}}, "structure": {"cell": {"a": 8.445, "b": 5.829, "c": 7.689, "beta": 96.92}, "sites": [["K", "2a", 0, 0, 0], ["Li", "2c", 0, 0, 0.5], ["Ru", "4i", 0.3865, 0, 0.7116], ["O", "4i", 0.2415, 0, 0.5357], ["O", "4i", 0.3153, 0, 0.9123], ["O", "8j", -0.0006, 0.2556, 0.3023]], "relaxed_in": "r²SCAN", "starting_structure": "a calculated one from the Alexandria database"}, "ground_state": {"method": "r²SCAN", "program": "dft", "energy_above_hull_meV_per_atom": 52, "band_gap_eV": 0.0, "magnetic_order": "ferromagnetic", "kind_of_order_is_decided_in_this_method": false}, "notes_on_the_results": {"notes": ["Both edges belong to the majority spin.", "HSE06 can hold up moments and open a false gap in a compound of a 4d or 5d metal that is really a metal, as many ruthenates and molybdates are.", "The structure was relaxed as a metal's, since r²SCAN leaves it no gap.", "The remaining notes are on the crystal's structure and ground state.", "The magnetic order is undecided, since the lowest states are too close to rank with confidence.", "The ground state leaves out spin–orbit coupling, which is strong on Ru, and can change or remove the moments, and with them the order and any gap."]}, "run_times": {"this_property": ["HSE06 single point with band energies, 3 runs (12 atoms, 108 k-points, spin-polarised): from 49 s (bands at 5 k-points) to 84 s (bands at 11 k-points) on 16 vCPUs (Intel Xeon), summing to 3.2 min."]}}